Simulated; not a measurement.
{"series": "A molecule breaks one of a surface atom's bonds (the etchant: Cl₂; the proton's relay: none; the surface: Si₀.₅Ge₀.₅(100)-(2×1), with one Cl on each dimer atom; the site: 1; the atom's end groups: Cl; the atom's bonds to the solid: 3; the kind of bond: one to the solid)", "what_changes": "the bond", "about": "These values are gathered from the members' own records, and the series may have further members that aren't given here. A pair of members is compared in the methods that have both. The methods disagree on it if two put it in opposite orders, each by more than any stated margin, and it's otherwise too close to tell if one is within that margin. Signs are counted likewise. A percentage is null where the mean size is within the margin. Agreement between methods doesn't show that they're right.", "quantities": [{"quantity": "the adsorption energy, in eV", "methods_and_checks": [{"for": ["to *Ge (a back bond)", "to *Si (a back bond)"], "about": "Plane-wave PAW DFT on slabs in the DFT code, with no zero-point terms. A learned potential proposed the structures, r²SCAN+rVV10 converged them, and any other method is a single point on those. Where 17 saddles from the same search were set against experiments, mostly for small molecules on silicon and metals, r²SCAN+rVV10's energy from the gas was off by 0.38 eV on average (70% of their mean size), and too low in 16. Against seven measured activation energies of eliminations from silanes, halodisilanes and germanes in the gas, r²SCAN+rVV10 with zero-point terms was off by 0.18 eV on average (8%), and missed our mark on the changes between like reactions (0.28 eV off, or about 100% of their mean size). On those molecules ωB97M-V (7%) and CCSD(T) (5%) met our marks. The highest step of one atom's removal didn't predict the measured activation energies of eight whole etches of Si and SiO₂, and missed our mark. Three of those, all by halogens or their atoms, had a stage for which no path to a stable product was found, and the other five were off by 0.8 eV on average (about 80%). RPBE has no dispersion term, so can put a state that dispersion binds, as it does a large adsorbed molecule, far too high. The methods' agreement is therefore also counted without it."}, {"for": ["to *GeCl (a dimer bond)"], "about": "Plane-wave PAW DFT on slabs in the DFT code, with no zero-point terms. A learned potential proposed the structures, r²SCAN+rVV10 converged them, and any other method is a single point on those. Where 17 saddles from the same search were set against experiments, mostly for small molecules on silicon and metals, r²SCAN+rVV10's energy from the gas was off by 0.38 eV on average (70% of their mean size), and too low in 16. Against seven measured activation energies of eliminations from silanes, halodisilanes and germanes in the gas, r²SCAN+rVV10 with zero-point terms was off by 0.18 eV on average (8%), and missed our mark on the changes between like reactions (0.28 eV off, or about 100% of their mean size). On those molecules ωB97M-V (7%) and CCSD(T) (5%) met our marks. The highest step of one atom's removal didn't predict the measured activation energies of eight whole etches of Si and SiO₂, and missed our mark. Three of those, all by halogens or their atoms, had a stage for which no path to a stable product was found, and the other five were off by 0.8 eV on average (about 80%). RPBE has no dispersion term, so can put a state that dispersion binds, as it does a large adsorbed molecule, far too high. The methods' agreement is therefore also counted without it. A value “on a cluster” is a hybrid's on the slab, corrected to the named method on a cluster that is cut from it, and so isn't independent of that hybrid's."}], "members": [{"member": "to *Ge (a back bond)", "note": "Its own record lists a doubt. A search for the etchant's first reaction there has a record of its own.", "r²SCAN+rVV10": -0.21, "HSE06-D3(BJ)": -0.21, "rev-vdW-DF2": -0.19, "RPBE": 0.12, "ωB97M-V": -0.19}, {"member": "to *Si (a back bond)", "note": "Its own record lists a doubt. A search for the etchant's first reaction there has a record of its own.", "r²SCAN+rVV10": -0.21, "HSE06-D3(BJ)": -0.21, "rev-vdW-DF2": -0.19, "RPBE": 0.12, "ωB97M-V": -0.19}]}, {"quantity": "the reaction energy, in eV", "methods_and_checks": [{"for": ["to *Ge (a back bond)", "to *Si (a back bond)"], "about": "Plane-wave PAW DFT on slabs in the DFT code, with no zero-point terms. A learned potential proposed the structures, r²SCAN+rVV10 converged them, and any other method is a single point on those. Where 17 saddles from the same search were set against experiments, mostly for small molecules on silicon and metals, r²SCAN+rVV10's energy from the gas was off by 0.38 eV on average (70% of their mean size), and too low in 16. Against seven measured activation energies of eliminations from silanes, halodisilanes and germanes in the gas, r²SCAN+rVV10 with zero-point terms was off by 0.18 eV on average (8%), and missed our mark on the changes between like reactions (0.28 eV off, or about 100% of their mean size). On those molecules ωB97M-V (7%) and CCSD(T) (5%) met our marks. The highest step of one atom's removal didn't predict the measured activation energies of eight whole etches of Si and SiO₂, and missed our mark. Three of those, all by halogens or their atoms, had a stage for which no path to a stable product was found, and the other five were off by 0.8 eV on average (about 80%). RPBE has no dispersion term, so can put a state that dispersion binds, as it does a large adsorbed molecule, far too high. The methods' agreement is therefore also counted without it."}, {"for": ["to *GeCl (a dimer bond)"], "about": "Plane-wave PAW DFT on slabs in the DFT code, with no zero-point terms. A learned potential proposed the structures, r²SCAN+rVV10 converged them, and any other method is a single point on those. Where 17 saddles from the same search were set against experiments, mostly for small molecules on silicon and metals, r²SCAN+rVV10's energy from the gas was off by 0.38 eV on average (70% of their mean size), and too low in 16. Against seven measured activation energies of eliminations from silanes, halodisilanes and germanes in the gas, r²SCAN+rVV10 with zero-point terms was off by 0.18 eV on average (8%), and missed our mark on the changes between like reactions (0.28 eV off, or about 100% of their mean size). On those molecules ωB97M-V (7%) and CCSD(T) (5%) met our marks. The highest step of one atom's removal didn't predict the measured activation energies of eight whole etches of Si and SiO₂, and missed our mark. Three of those, all by halogens or their atoms, had a stage for which no path to a stable product was found, and the other five were off by 0.8 eV on average (about 80%). RPBE has no dispersion term, so can put a state that dispersion binds, as it does a large adsorbed molecule, far too high. The methods' agreement is therefore also counted without it. A value “on a cluster” is a hybrid's on the slab, corrected to the named method on a cluster that is cut from it, and so isn't independent of that hybrid's."}], "members": [{"member": "to *Ge (a back bond)", "note": "Its own record lists a doubt. A search for the etchant's first reaction there has a record of its own.", "r²SCAN+rVV10": -1.56, "HSE06-D3(BJ)": -1.41, "rev-vdW-DF2": -1.4, "RPBE": -0.09, "ωB97M-V": -1.65}, {"member": "to *Si (a back bond)", "note": "Its own record lists a doubt. A search for the etchant's first reaction there has a record of its own.", "r²SCAN+rVV10": -1.87, "HSE06-D3(BJ)": -1.73, "rev-vdW-DF2": -1.7, "RPBE": -0.43, "ωB97M-V": -1.97}]}]}